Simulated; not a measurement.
{"formula": "NaPaI4", "space_group": "C2/m", "property": "relaxed structure and formation energy", "method": {"name": "r²SCAN+rVV10", "program": "dft", "known_error": "On compounds of Pa to Cm in our tests, with or without rVV10, it missed over 50 measured formation enthalpies by 0.07 to 0.08 eV per atom and 147 volumes by 2.2% on average. Its competing phases and elements may have used any of our builds. Put on one zero, their energies agreed within 0.13 meV per atom in nine of ten, but about one magnetic run in fifty ended in another state."}, "notes": ["The values with spin–orbit coupling rest on a further run, with no atom moved and the spins started along c. All the others leave it out. With Pa to Cm we haven't tested the coupling's effect on the formation energy against measurement, and it can differ much between functionals and between programs.", "The hull is built from a list of measured and predicted phases of these elements, in the same method. Most of those were relaxed by a learned potential and then loosely by DFT, which in a few left the potential's cell as it was.", "In our tests the cohesive energies of Th to Cm missed by up to 1 eV per atom.", "A label such as I1 counts that element's sites, in the structure's order.", "The formation energy is relative to bcc Na, tetragonal Pa and solid I₂.", "Our list of phases has no other structure of this formula, so none was compared.", "Few compounds of Pa have been made, so a missing competing phase is likelier than usual.", "A partly filled 5f shell has several states in r²SCAN, and a calculation can end in one that is up to 0.1 eV per atom above the lowest, with another gap and another ranking of the magnetic orders.", "The moments on protactinium are the spins alone, without the orbital moment, which opposes the spin and is usually as large or larger. The real moments on protactinium, and their order, may be quite different, or they may vanish.", "Protactinium has no stable isotope, so this crystal is radioactive.", "With spin–orbit coupling a gap in r²SCAN+rVV10 is usually too narrow, so it needn't be nearer the real one than the gap without.", "r²SCAN+rVV10 can choose the wrong magnetic order, or give one to a crystal that really has none."], "caution": "Some of these results are doubtful; see the notes after them.", "values": {"formation_energy_eV_per_atom": -1.188, "energy_above_hull_meV_per_atom": 48, "cohesive_energy_eV_per_atom": 3.49, "band_gap_eV": 0.61, "gap_is_direct": false, "least_direct_gap_eV": 0.68, "density_g_per_cm3": 5.34, "volume_Å3_per_atom": 39.49, "magnetic_order": "ferromagnetic", "kind_of_order_is_decided_in_this_method": false, "net_moment_μB_per_formula_unit": 2.0, "formation_energy_with_spin_orbit_eV_per_atom": -1.162, "band_gap_with_spin_orbit_eV": 0.51, "dimensions_of_bonding": 2, "is_polar": false, "nearest_neighbours_Å": {"Pa–I": 3.08, "Na–I": 3.13}, "neighbours": {"Na": "6 I (4 at 3.13 and 2 at 3.23 Å) [NaI₆ octahedron, angles 85 to 95°]", "Pa": "6 I (2 at 3.08 and 4 at 3.14 Å) [PaI₆ octahedron, angles 85 to 95°]", "I1": "2 Pa at 3.14 Å and 1 Na at 3.23 Å", "I2": "1 Pa at 3.08 Å and 2 Na at 3.13 Å"}, "lowest_mixture_of_other_formulas": [{"formula": "PaI3", "space_group": "Cmcm", "share_of_atoms": 0.667, "formation_energy_eV_per_atom": -1.118, "structure_is_by_analogy": true}, {"formula": "NaI", "space_group": "Fm-3m", "share_of_atoms": 0.333, "formation_energy_eV_per_atom": -1.472, "structure_is_from": "the Materials Project"}], "energy_above_that_mixture_meV_per_atom": 48}, "structure": {"cell": {"a": 16.019, "b": 4.229, "c": 7.879, "beta": 117.39}, "sites": [["Na", "2a", 0, 0, 0], ["Pa", "2d", 0, 0.5, 0.5], ["I", "4i", 0.1342, 0, 0.7946], ["I", "4i", 0.3735, 0, 0.6991]], "relaxed_in": "r²SCAN+rVV10", "before_relaxation": {"source": "a calculated one from the Alexandria database", "space_group": "C2/m", "cell": {"a": 17.317, "b": 4.229, "c": 8.138, "beta": 116.01}, "sites": [["Na", "2a", 0, 0, 0], ["Pa", "2d", 0, 0.5, 0.5], ["I", "4i", 0.1234, 0, 0.7785], ["I", "4i", 0.3852, 0, 0.7022]]}}, "notes_on_the_results": {"notes": ["DFT reaches this structure both by itself and after a learned potential has taken the relaxation's first steps. No distortion of lower symmetry was looked for, except any that an order of spins or orbitals brings, so the crystal may be unstable against one.", "Through its 6 I, Na shares edges with 2 Na and 4 Pa. Through its 6 I, Pa shares edges with 4 Na and 2 Pa.", "The strongest bonds, judged by their lengths, form layers, and the shortest contact between those is I–I at 4.20 Å.", "The magnetic order is undecided, since the lowest states are too close to rank with confidence.", "The band gap is indirect, from the zone-boundary point k = (0.5, 0.5, 0) to the zone-boundary point k = (0, 0, 0.5). Both edges of the gap belong to the majority spin. The least direct gap within one spin lies at a point near k = (0.99, 0.48, −0.5). r²SCAN puts the filled 5f levels of protactinium too high and the empty ones too low, so the real gap may be much wider than r²SCAN's, as it was by 1.5 to 2 eV in our tests of three dioxides. Here k is in the reciprocal axes of the conventional cell.", "Spin–orbit coupling changes the gap by at most a third, and on average narrows the direct gaps by under a third of the least one, so the bands are taken not to be inverted by it."]}, "run_times": {"relaxation_and_ground_state": ["The learned potential PET-MAD, first guess at the structure, which DFT may not use (6 atoms): 9 s on 4 vCPUs (AMD EPYC).", "r²SCAN+rVV10 single point, 9 runs (6 atoms): from 10 s (80 k-points, light settings) to 28 s (48 k-points, spin-polarised) on 4 vCPUs (Intel Xeon), summing to 3.1 min.", "r²SCAN+rVV10 single point, 15 runs (spin-polarised): from 6 s (12 atoms, 60 k-points, light settings) to 85 s (24 atoms, 48 k-points, light settings) on 16 vCPUs, summing to 5.3 min.", "r²SCAN+rVV10 relaxation, 6 runs (spin-polarised): from 4 s (6 atoms, 48 k-points, 2 steps) to 21 s (12 atoms, 120 k-points, 2 steps) on 16 vCPUs, summing to 86 s.", "r²SCAN+rVV10 single point with band energies, 3 runs (6 atoms, 240 k-points, spin-polarised): from 10 s (bands at 179 k-points) to 25 s (bands at 60 k-points) on 16 vCPUs, summing to 54 s.", "r²SCAN+rVV10 single point with band energies (6 atoms, 48 k-points, bands at 17 k-points, spin-polarised): 37 s on 4 vCPUs (Intel Xeon).", "r²SCAN+rVV10+SOC single point with band energies, 2 runs (6 atoms, 48 k-points): 23 s (bands at 17 k-points) and 24 s (with a search for the band edges over many further k-points) on 16 vCPUs (Intel Xeon).", "Together these used 2.5 vCPU-hours."]}}